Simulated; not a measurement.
{"formula": "AgZnVO4", "space_group": "I-4", "property": "point defect", "of": {"defect": "Zn vacancy"}, "method": {"name": "r²SCAN supercell at one k-point, searched from several starting structures in PBEsol, corrected for its size, and set against HSE06's band edges", "program": "VASP 6.6.1, with our DFT code for the band edges and the permittivity, and pydefect 0.10.1 for the correction", "known_error": "This sort of defect wasn't checked systematically, but donors' levels deeper than 0.1 eV were 0.4 eV from measured ones on average, and anion vacancies' 0.6 eV, and localised holes were up to 0.8 eV too deep; formation energies were 0.5 eV off for Schottky and Frenkel pairs, nearly all in halides, and a like calculation of neutral oxygen vacancies was 0.8 eV off."}, "notes": ["Charges from +2 to −2 were calculated, in a supercell of 56 atoms whose images lie 10.2 Å apart. There, at one mean-value k-point, away from Γ, VASP relaxed 23 defect structures with PBEsol, and then, with r²SCAN, the best at each charge that the defect held. A relaxation stops, often at its first step in the second functional, once it is predicted to gain under 4 meV more in the first or 8 meV in the second, and that gain is counted. One that runs out of steps may have up to 50 meV left. The size correction (after Kumagai and Oba) uses a static permittivity of 7.2 to 9.7 by axis.", "Only the nearest neighbours are listed, so longer bonds may be left out. In such a compound of V, HSE06's gap may be too wide as well as too narrow, and the levels' depths err with it. The edges' error also passes into the formation energies of charged states, and of those with a shallow or localised carrier.", "The remaining notes are on the crystal's structure and ground state.", "r²SCAN puts Cu's and Ag's filled d levels too high, so such a compound's gap is typically 0.8 to 1.5 eV too narrow, and can close."], "caution": "Some of these results are doubtful; see the notes after them.", "values": {"host_band_gap_eV": 3.77, "stable_charges": [0, -1, -2], "further_charges_may_be_stable": true, "transition_levels": [{"charges": "0/-1", "above_valence_band_eV": null, "below_conduction_band_eV": null}, {"charges": "-1/-2", "above_valence_band_eV": 2.03, "below_conduction_band_eV": 1.73, "kind": "hole localised at the defect"}], "formation_energy_with_fermi_level_at_valence_band_top_eV": {"0": null, "-1": 3.77, "-2": 5.81}, "formation_energy_with_fermi_level_in_mid_gap_eV": 1.89, "growth_for_these_energies": {"chemical_potentials_from_elements_at_0_K_eV": {"Zn": -2.58}, "in_equilibrium_with": ["the phases into which the crystal would decompose, in its place", "elemental Ag", "solid Ag₃VO₄ from the Materials Project", "solid Zn₃V₂O₈ from the Materials Project", "solid Zn₂V₂O₇ from the Materials Project"]}, "unpaired_electrons": {"-1": 1, "-2": 0}, "capture_of_a_carrier": {"charge_before": -1, "captures": "electron", "zero_phonon_line_eV": 1.73, "relaxation_energy_eV": 0.71, "mean_phonon_energy_meV": 64, "huang_rhys_factor": null, "classical_barrier_to_nonradiative_capture_eV": 0.37, "emission_peak_if_radiative_eV": 1.02, "emission_width_at_300_K_eV": 0.54}}, "structure": {"cell": {"a": 5.113, "c": 8.162}, "sites": [["Ag", "2a", 0, 0, 0], ["Zn", "2b", 0, 0, 0.5], ["V", "2c", 0, 0.5, 0.25], ["O", "8g", 0.1582, 0.2746, 0.3704]], "relaxed_in": "r²SCAN", "starting_structure": "a calculated one from the Alexandria database"}, "ground_state": {"method": "r²SCAN", "program": "our DFT code", "energy_above_hull_meV_per_atom": 19, "magnetic_order": "none"}, "notes_on_the_results": {"notes": ["Aligned by the mean electrostatic potential, HSE06's valence-band top lies 0.79 eV below r²SCAN's, and its conduction-band bottom 0.55 eV above r²SCAN's, whose gap is 2.43 eV with the supercell's settings. Unless it is said below, a deep level stays put while those edges move, so its depth changes by that edge's shift.", "The level (0/−1) isn't given: a further hole may well be held like the one before it, but this method can't show how deeply. At the level (−1/−2) the hole is localised on a single Ag (one with 4 O neighbours). Its energy is taken from the orbital that it empties, in the distorted cell with that orbital filled, since r²SCAN would spread it out, and moves with the valence-band top from r²SCAN to HSE06. It isn't known whether the defect can turn positive.", "At a charge of −2, its 4 nearest O (at first 1.94 Å away) move about 0.15 Å outwards. At a charge of −1 the defect has the localised hole. 58% of its orbital is on one Ag. The Ag's 4 bonds to O, of 2.29 Å, shorten by 0.11 Å.", "At a charge of 0 it or the atoms near it can rearrange, but the best such structure that was found misses being stable by 0.27 eV where it comes nearest: one O atom nearby moves 1.0 Å towards the site, and then has 1 O at 1.42 Å, while 3 other O atoms move 0.8 to 0.9 Å towards the site.", "By these energies the crystal can't form from O₂ at 1000 K and 1 bar (−1.10 eV for O), so, of the growths that its competing phases allow, the one that needs the least of that gas is taken, whether or not it is the best. These energies put the crystal 19 meV per atom above its competing phases of other formulas, which is within the functional's error, so it is taken as level with them, which narrows the chemical potentials' range or fixes them.", "At a charge of −1 the defect can capture an electron from the conduction-band bottom, which frees 1.73 eV. The atoms then move, by 4.4 amu^½ Å in mass-weighted distance, and give 0.71 eV to phonons, so the emission peaks at 1.02 eV. Of that relaxation, 0.31 eV is the correction for the cell's size, mostly for the ions' polarisation beyond it. The motion and its forces are only those within the cell. By the forces that set off that motion, the phonons' mean energy is 64 meV, and so the Huang–Rhys factor is 11. That makes the band 0.50 eV wide at half its height in the cold, and 0.54 eV at 300 K. The two states' parabolas cross 0.37 eV up, which is the classical barrier to capture without light. Any error in HSE06's gap passes into these energies. Stiff modes rule the phonons' mean energy, and far softer ones the atoms' motion, so that Huang–Rhys factor can't be trusted. The electron is taken from its band's edge, though by this method it first traps itself in this crystal, by 0.17 eV, which would lower the zero-phonon line by as much. In our tests in GaN, this method's emission peaks were 0.15 to 0.9 eV too low.", "At a charge of +2 at least one starting structure didn't settle, or rearranged the whole cell, and is left out. At a charge of 0 or above, the vacancy's holes can bond the anions around it in many ways. So further starting structures brought those anions together, or moved one towards the empty site. The most promising new structures, if any, were also relaxed in r²SCAN, and count where it finds them clearly lower. A still lower one isn't ruled out.", "These further numbers aren't settled. A state at a charge of +1 isn't counted, since this method can't put a further, loosely held hole on the same footing as the trapped first one. If it is counted, then by r²SCAN's own states, at +2, +1, 0 and −2, without the trapped one, (+1/0) lies 0.45 eV above the valence-band top, and (0/−2) lies 1.01 eV above the valence-band top.", "With the Fermi level at the valence-band top, Ag on Zn's site and a distant vacancy of Ag together cost 1.2 eV less, so there this vacancy may turn into such a pair. By this method a hole also traps itself in the perfect crystal, by 0.53 eV, so no more than the rest of its depth binds it to the defect.", "These numbers aren't settled, and are only for information. With the Fermi level at the valence-band top, the formation energy came out at 3.52 eV or less at a charge of 0. A bound isn't a run's energy, but that of the next charge with a weakly bound carrier added.", "With the Fermi level less than 0.86 eV below the conduction-band bottom its energy is below zero, so it would form until it had pushed the Fermi level back."]}, "run_times": {"this_property": ["Our DFT code, r²SCAN single point (7 atoms, 5×5×5 k-mesh): 8 s on 4 vCPUs (Intel Xeon).", "Our DFT code, HSE06 single point with band energies (7 atoms, 5×5×5 k-mesh, bands at 3 k-points): 27 s on 16 vCPUs (AMD EPYC).", "Our DFT code, r²SCAN single point with band energies (7 atoms, 6×6×6 k-mesh, bands at 4 k-points): 11 s on 4 vCPUs (Intel Xeon).", "Our DFT code, r²SCAN DFPT Γ-point phonons, permittivity and Born charges with their ground state (7 atoms, 128 k-points, further k-points of its own for the field's response): 17 s on 16 vCPUs (AMD EPYC).", "pydefect, finite-size charge corrections, 27 runs: 2 to 3 s each on 4 vCPUs, summing to 63 s.", "Its runs, timed or not, include those on the perfect crystal, and any on an element, but not those behind its hull of competing phases."]}}